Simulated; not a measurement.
{"formula": "KCu3S2", "space_group": "C2/m", "property": "lattice thermal conductivity", "of": {"temperature_K": 300}, "method": {"name": "the phonons' Boltzmann equation with three-phonon, four-phonon and isotope scattering, and wave-like tunnelling between branches, on forces from r²SCAN", "program": "The DFT code, phono3py 4.13 and FourPhonon 1.3, with our own scripts for the force constants", "known_error": "In our tests near 300 K, some in PBEsol, crystals that were too anharmonic for this method or had imaginary modes came out at 0.3 to 4 times the measured value."}, "notes": ["An element's sites are numbered in the order in which the structure lists them.", "Wavevectors q are in the reciprocal axes of the conventional cell.", "The remaining notes are on the crystal's structure and ground state.", "A real form can lie above another if it is made at high pressure or temperature. DFT can also misrank two forms, as r²SCAN puts rutile above anatase, and hcp Co above bcc.", "r²SCAN puts Cu's and Ag's filled d levels too high, so such a compound's gap is typically 0.6 to 1.1 eV too narrow, and can close."], "caution": "Some of these results are doubtful; see the notes after them.", "values": {"conductivity_W_per_m_K": null}, "structure": {"cell": {"a": 14.52, "b": 3.869, "c": 8.246, "beta": 113.04}, "sites": [["K", "4i", 0.1338, 0, 0.0434], ["Cu", "4i", 0.0649, 0, 0.4115], ["Cu", "4i", 0.31, 0, 0.5799], ["Cu", "4i", 0.4061, 0, 0.3614], ["S", "4i", 0.1935, 0, 0.691], ["S", "4i", 0.4774, 0, 0.7589]], "relaxed_in": "r²SCAN", "starting_structure": "a measured one from the Crystallography Open Database"}, "ground_state": {"method": "r²SCAN", "program": "dft", "energy_above_hull_meV_per_atom": 23, "magnetic_order": "none"}, "notes_on_the_results": {"notes": ["The conductivity isn't settled, since in displacements as large as thermal motion's at 300 K the cubic forces are 31.6% of the harmonic ones, and we trust force constants of the lattice at rest only up to 30%. The fitted force constants give no imaginary phonon.", "Its phonons' widths are on average 11.4% of their frequencies, where we trust this perturbation theory only up to 8%. The solution itself came to 0.57 W/(m K), as a mean over directions. That and the figures below may be far off, and count as no values. In our tests, crystals that were too anharmonic mostly came out at 0.4 to 0.9 times their measured conductivities, but CuI at 4 times. The force constants were fitted to the forces in 118 randomly displaced supercells, with Born charges found by perturbation theory with r²SCAN.", "By direction, the solution came to 0.57 W/(m K) along a, 0.73 along b and 0.40 along c, and its principal values are 0.40, 0.59 and 0.73. The lowest lies 3° from c.", "The heat capacity is 2.20 MJ/(m³ K). In displacements as large as classical thermal motion's, the cubic forces are 32% of the harmonic ones. The strongest bonds set that figure, which says little of a loosely held atom. Over all the modes, most of which carry little heat, the phonons' widths are on average 11.4% of their frequencies. Four-phonon collisions make 27% of the scattering of those that carry the heat.", "Half of the heat is carried by phonons below 37 cm⁻¹, and nine tenths below 191, in a spectrum that reaches 328. Half is carried by free paths of over 4.9 nm, in modes that hold 0.59% of the heat capacity. Half is carried by phonons that are faster than 1.9 km/s, and half by those that live longer than 2.0 ps. These medians follow whichever modes still carry the heat, so more scattering can raise them.", "By frequency, in steps of 25 cm⁻¹ from zero, the shares of the heat are 25, 40, 10, 6, 5, 3, 0, 1, 3 and 3%, with 4% above 250. By branch, counted from the lowest at each wavevector, the first 6 carry 19, 27, 22, 1, 2 and 2%, and the other 30 together 27%.", "These are the 8 modes with the largest shares of the heat on this mesh of 630 wavevectors, each with its number of equivalent wavevectors, its frequency, speed and lifetime, and their joint share: branch 3 at q = (0, 0, 1/7), ×2, 24 cm⁻¹, 3.7 km/s, 15 ps, 6.3%; branch 3 at q = (1/3, 0, 0), ×2, 37 cm⁻¹, 4.2 km/s, 3.5 ps, 2.5%; branch 2 at q = (1/3, 1/15, −1/7), ×4, 26 cm⁻¹, 2.9 km/s, 4.5 ps, 2.3%; branch 2 at q = (1/3, 1/15, 0), ×4, 27 cm⁻¹, 2.5 km/s, 5.5 ps, 2.0%; branch 1 at q = (0, 0, 1/7), ×2, 13 cm⁻¹, 2.2 km/s, 13 ps, 1.9%; branch 2 at q = (1/3, 0, 0), ×2, 19 cm⁻¹, 2.4 km/s, 8.1 ps, 1.9%; branch 3 at q = (0, 1/15, 0), ×2, 26 cm⁻¹, 4.1 km/s, 3.9 ps, 1.8%; branch 2 at q = (0, 0, 1/7), ×2, 13 cm⁻¹, 2.2 km/s, 11 ps, 1.8%. The modes nearest Γ also stand for the longer waves that the mesh misses, so their shares, and those of the lowest frequencies, depend on the mesh. The four-phonon rates are sampled at random, so the lifetime and share of a mode that is scattered mostly that way can be far off.", "It would be 26% higher without four-phonon scattering, the same with one isotope of each element, and 1% lower by relaxation times, which treat every collision as resisting the flow. Tunnelling between modes gives 42% of it, or 0.24 W/(m K), which is left out of the shares of the heat above. Our own correction for the longest sound waves, which phono3py's mesh samples poorly, gives 9% of the conductivity. In grains of 100 nm, whose walls scatter every phonon, it is 0.54 W/(m K), or 95% as much. That includes 0.24 W/(m K) of tunnelling, which was calculated again with the walls' scattering added to the modes' widths. Of the heat in those grains, tunnelling aside, half is carried below 40 cm⁻¹ and nine tenths below 205, and the lowest three branches carry 64%. With tunnelling, the conductivity within such a grain is 0.54 W/(m K) along a, 0.71 along b and 0.36 along c. Tunnelling isn't calculated again for the mean values without four-phonon scattering and with one isotope of each element, but is held at 0.24 W/(m K).", "By the fitted force constants, the lowest optical mode at Γ is 50 cm⁻¹, moving the atoms mostly along b, with 73% of its kinetic energy on Cu (54% on Cu3 and 18% on Cu1) and 23% on S (14% on S1); and the lowest mode of the waves that double the cell, at q = (1, 0, 1/2), is 27 cm⁻¹, moving the atoms mostly along b, with 73% of its kinetic energy on Cu (28% on Cu3 and 24% on Cu1) and 18% on S (10% on S2). Under 40 cm⁻¹ the fit can be off by tens of cm⁻¹, and can hide a weak instability. A mode can be low because its atoms are heavy, so these shares needn't show which atom is held most loosely.", "At 300 K its phonons are strongly damped. Heat then also shifts their frequencies, which is left out, and can change the value by a third or more.", "A separate calculation of its harmonic spectrum, by frozen waves, found no imaginary mode at its own wavevectors.", "The remaining notes are on the crystal's structure and ground state.", "The crystal lies 23 meV per atom above another structure of this formula, one built by analogy with a form of CsCu₃S₂, in space group P-3m1."]}, "run_times": {"this_property": ["Drawing of randomly displaced supercells: 1 s on 4 vCPUs (AMD EPYC).", "r²SCAN single point, 94 runs: from 9 s (48 atoms, 2×2×2 k-mesh) to 32 s (60 atoms, 18 k-points) on 16 vCPUs (AMD EPYC), summing to 24 min.", "r²SCAN single point, 28 runs (36 atoms): from 12 s (2×2×2 k-mesh) to 49 s (12 k-points) on 4 vCPUs, summing to 13 min.", "r²SCAN DFPT permittivity and Born charges with their ground state (12 atoms, 108 k-points, 450-point k-mesh for the density and further k-points of its own for the field's response): 3.0 min on 16 vCPUs (AMD EPYC).", "phono3py and FourPhonon, phonon Boltzmann transport with three-phonon scattering and randomly sampled four-phonon processes, after a fit of force constants to given forces (12 atoms, 630 three-phonon q-points): 5.4 min on 16 vCPUs (AMD EPYC).", "Together these used 9.6 vCPU-hours."]}}